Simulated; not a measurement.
{"formula": "Mg3NiIn", "space_group": "C2/m", "property": "orbital make-up of the electronic states", "method": {"name": "r²SCAN, with Löwdin's projections of the states", "program": "our DFT code", "known_error": "In our tests on 61 crystals, our DFT code and VASP agreed within 0.05 eV on a centre and 1 point on a share nine times in ten, but another choice of orbitals often changes a share by 10 to 60% of itself, and typically moves a centre by 0.1 eV, or by 0.3 for an early metal's d and 0.7 for a metal's p."}, "notes": ["Our DFT code projects the states on free atoms' orbitals, made orthogonal by Löwdin's method, and our own script averages over energy, so counts and shares are approximate.", "A shell's centre is the mean energy of the middle 80% of its filled states, over all its element's atoms, and its marks are the means around their 10% and 90% points. Its count includes its share of the bonds, so a formally empty shell has one too.", "Energies are from the Fermi level, and states are counted down to −12 eV, or −17 for In 5s and In 5p. A shell may have gaps between its marks, so its centre is a mean and needn't be a level. Weight in a distant band can pull a mark far out, and the centre too.", "Densities of states are of both spins, and are converged to about 5%, except beside narrow peaks and in dips. Those at the Fermi level are averaged over about 0.1 eV, so beside a steep edge they take in its tail.", "These states are calculated without spin–orbit coupling, which would split In 5p."], "caution": "Some of these results are doubtful; see the notes after them.", "structure": {"cell": {"a": 10.258, "b": 7.816, "c": 6.95, "beta": 130.64}, "sites": [["Mg", "4i", 0.0488, 0, 0.2536], ["Mg", "8j", 0.2214, 0.3123, 0.1682], ["Ni", "4i", 0.2613, 0, 0.1338], ["In", "4i", 0.4188, 0, 0.6163]], "relaxed_in": "r²SCAN", "starting_structure": "a calculated one from the Alexandria database"}, "values": {"filled_shells": {"Ni 3d": {"electrons_per_atom": 9.1, "centre_eV": -1.74, "lower_mark_eV": -2.4, "upper_mark_eV": -1.0}, "In 5s": {"electrons_per_atom": 1.5, "centre_eV": -5.63, "lower_mark_eV": -7.9, "upper_mark_eV": -2.0}, "In 5p": {"electrons_per_atom": 3.1, "centre_eV": -2.62, "lower_mark_eV": -5.6, "upper_mark_eV": -0.5}}, "states_at_the_fermi_level_per_eV_per_atom": 0.34, "mean_states_per_eV_per_atom_in_ranges_from_the_fermi_level": {"−1.5 to 0 eV": 0.59, "−0.3 to 0 eV": 0.38, "0 to 0.3 eV": 0.33, "0 to 1.5 eV": 0.38}, "shares_at_the_fermi_level_percent": {"In 5p": 32, "Ni 3d": 20, "In 5s": 3, "the rest": 45}, "states_at_the_fermi_level_per_eV_per_atom_of_its_element": {"Ni 3d": 0.34, "In 5s": 0.047, "In 5p": 0.55}}, "ground_state": {"method": "r²SCAN", "program": "our DFT code", "energy_above_hull_meV_per_atom": 97, "magnetic_order": "none"}, "notes_on_the_results": {"notes": ["Within 1.5 eV of the Fermi level the density of states, per eV and atom and averaged over about 0.1 eV, is highest (1.47) at the lower end of that range. Within 1.5 eV of the Fermi level it is lowest (0.33) at +0.10 eV.", "The rest of the states lies in shells that aren't named, such as most elements' outer s, or in no orbital, as between the atoms. At the Fermi level it is so large that the named shells are a poor description. Most metals' empty p shells aren't projected on, so their neighbours' counts and shares take in part of that weight."]}, "run_times": {"this_property": ["Our DFT code, r²SCAN single point with density of states (10 atoms, 7×7×7 k-mesh, 13×13×13 k-mesh for the density of states): 95 s on 16 vCPUs (Intel Xeon)."]}}